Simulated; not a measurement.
{"formula": "YCo9Si2", "space_group": "I4_1/amd", "property": "magnetocrystalline anisotropy and orbital moments", "method": {"name": "r²SCAN with spin–orbit coupling, in the projected form, by second variation, summed by tetrahedra, without the spins' canting", "program": "dft", "known_error": "On 20 ferromagnetic metals in our tests, given their measured structures and orders, it had the measured easy direction for 16 and the anisotropy constant within a factor of two for 10, but another order can reverse its sign. r²SCAN has no unique form for spins that can tilt. On 60 random magnets with small cells, in the DFT code but with smearing, older PAW data and coarser k-meshes, the spin–orbit part in its multicollinear form, which we trust less, differed from the projected form's by a median of 21%, and had the other sign for 6."}, "notes": ["The anisotropy field is 2K/M, the magnetic hardness is √(K/μ₀M²), and the bound on the energy product is for a coercivity as large as that field.", "The anisotropy is for 0 K, and includes the dipolar energy. We haven't tested the orbital moments against measurements.", "An element's sites are numbered as they come in the structure.", "The remaining notes are on the crystal's structure and ground state.", "r²SCAN puts the magnetic metals Cr, Fe and Co too low in energy beside many of their compounds, so one that has been made can seem unstable, most of all where that element is among its competing phases.", "r²SCAN can give a metal moments that are too large, or that the real one lacks, and can choose the wrong order."], "structure": {"origin_choice": 2, "cell": {"a": 9.53, "c": 6.457}, "sites": [["Y", "4a", 0, 0.75, 0.125], ["Co", "4b", 0, 0.25, 0.375], ["Co", "32i", 0.1217, 0.0419, 0.1905], ["Si", "8d", 0, 0, 0.5]], "relaxed_in": "r²SCAN", "starting_structure": "a calculated one from the Materials Project"}, "values": {"anisotropy_constant_MJ_per_m3": 0.28, "anisotropy_energy_meV_per_magnetic_atom": 0.029, "easy_axis": "c", "direction_is_clear_of_the_k_point_error": true, "anisotropy_field_T": 0.7, "magnetic_hardness_parameter": 0.59, "bound_on_the_energy_product_kJ_per_m3": 206, "spin_magnetisation_T": 1.02, "orbital_moments_μB": {"spins along c": {"Y": -0.013, "Co1": 0.056, "Co2": 0.071, "Si": -0.001}, "spins along a": {"Y": -0.011, "Co1": 0.078, "Co2": 0.069, "Si": -0.003}}}, "ground_state": {"method": "r²SCAN", "program": "dft", "energy_above_hull_meV_per_atom": 96, "magnetic_order": "ferromagnetic"}, "notes_on_the_results": {"notes": ["Spin–orbit coupling is added to the collinear state by second variation. In r²SCAN the spin moments within atomic spheres are Y −0.20, Co1 1.59, Co2 1.60, Si −0.08 μB.", "The easy axis is c. Spins at right angles to it, along a, cost 0.0289 meV per magnetic atom more, so K = 0.284 MJ/m³, to within about 0.014 from the k-points and how they are summed.", "In meV per magnetic atom, the energy along a less that along c is made of +0.0266 from spin–orbit coupling in second variation with smearing, +0.0010 from removing the smearing and +0.0013 from the dipolar fields between the atoms (without a sample's shape). Half the change in each element's spin–orbit energy is Y +0.0012, Co +0.0248, Si +0.0003. That splits what two elements cause together equally between them, and would add up to the first part if second order were exact.", "Orbital moments are means over a site's atoms, projected on orthogonalised (Löwdin) atomic orbitals, in second variation, and positive where parallel to the atom's spin.", "The dipolar part is summed over the spin density of the run without spin–orbit coupling. It leaves out each atom's field on itself, taking an atom to be all the points that lie nearest to it. With touching spheres as the atoms, it would be +0.0015 meV per magnetic atom, in place of +0.0013.", "In its projected form, r²SCAN sees the spin density only along the direction that is being tested, so a tilt of the spins away from that direction has no exchange field. Symmetry lets the spins cant when they lie along some of these directions. The projected form leaves out the energy of that canting, which can exceed the whole anisotropy, and reverse its sign.", "The finest k-mesh has 1,728 points. The directions' energies are summed on it by tetrahedra, which have no smearing but converge more slowly with the k-mesh. The density, the spin and orbital moments and the elements' shares have a Gaussian smearing of 0.1 eV. The PAW data and the cutoff, of 561 eV, are the defaults of the DFT code."]}, "run_times": {"this_property": ["r²SCAN single point (24 atoms, 6×6×6 k-mesh, spin-polarised): 49 s on 8 vCPUs (Intel Xeon).", "NumPy and SciPy, dipolar sum over the spin density: 13 s on 8 vCPUs (Intel Xeon).", "r²SCAN single point with force-theorem magnetic anisotropy, continued from the converged state (24 atoms, 6×6×6 k-mesh, 12×12×12 k-mesh for the non-self-consistent bands, spin-polarised): 7.2 min on 8 vCPUs (Intel Xeon).", "Together these used 66 vCPU-minutes."]}}